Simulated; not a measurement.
{"formula": "La2ScPt3Al4", "space_group": "P-4m2", "property": "Bader charges", "method": {"name": "r²SCAN, with Bader's analysis of the density", "program": "our DFT code", "known_error": "In our tests on over 100 crystals, our DFT code's and VASP's mean charges of an element differed by 0.01 e in the median, and by about 0.3 e at most, in perchlorates, where our DFT code's match a calculation with all the electrons."}, "notes": ["Sites are numbered by element in the order of the structure's list, and are given only where an element's atoms differ by 0.05 e or more.", "A Bader charge is not an oxidation state: in a salt it's usually smaller, and in an alloy it also counts how the atoms share the space.", "Our own script averages the atoms' charges, and gives any maximum of the density on a bond between two like atoms of a non-metal or metalloid to those atoms.", "Electrons between the atoms, as in an electride, count as an atom's unless the density has a maximum there.", "The values leave out spin–orbit coupling."], "structure": {"cell": {"a": 4.282, "c": 11.23}, "sites": [["La", "2g", 0, 0.5, 0.2632], ["Sc", "1a", 0, 0, 0], ["Pt", "1b", 0.5, 0.5, 0], ["Pt", "2g", 0, 0.5, 0.6231], ["Al", "1c", 0.5, 0.5, 0.5], ["Al", "1d", 0, 0, 0.5], ["Al", "2g", 0, 0.5, 0.8452]], "relaxed_in": "r²SCAN", "starting_structure": "a calculated one from the Alexandria database"}, "values": {"mean_charges_e": {"La": 1.52, "Sc": 1.37, "Pt": -3.01, "Al": 1.15}, "charges_of_unlike_sites_e": {"Pt1": -2.53, "Pt2": -3.25, "Al1": 1.79, "Al2": 1.82, "Al3": 0.5}, "mean_basin_volumes_Å3": {"La": 22.1, "Sc": 12.8, "Pt": 34.2, "Al": 11.6}}, "ground_state": {"method": "r²SCAN", "program": "our DFT code", "energy_above_hull_meV_per_atom": 110, "magnetic_order": "none"}, "run_times": {"this_property": ["Our DFT code, r²SCAN single point with Bader charges (10 atoms, 384 k-points): 36 s on 4 vCPUs (AMD EPYC)."]}}